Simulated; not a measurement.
{"formula": "YbAgO2", "space_group": "R-3m", "property": "surface energy and band edges", "of": {"face": "(0 1 -1 5)", "termination": "half a plane of Ag, with O at 1.03 Å beneath it as cut"}, "method": {"name": "r²SCAN on a slab", "program": "dft", "known_error": "Magnets with a gap are untested, and on ten faces of other crystals ionisation energies were on average 0.8 eV too low in r²SCAN and 0.4 eV off in HSE06, and up to 1.7 and 1.1 too low."}, "notes": ["The slab was started in the crystal's magnetic order, and no other was tried at the face.", "Its f electrons can settle in other orbitals than the crystal's, which isn't checked directly. In our tests that moved a metal's surface energy by about 0.1 J/m², and made an oxide's far too high.", "The band edges are the crystal's own, and leave out the face's states in the gap.", "The moments are sizes, for each element's outermost atoms, however deep those lie. Each is within a sphere whose radius is about 0.4 of its atom's shortest bond, so a change in that bond at the face changes the value by that alone.", "The cut leaves half of one plane on each side, and a face that ends in a whole plane can have very different values.", "The cut breaks 7.3 Yb–O (2.23 Å) and 3.7 Ag–O (2.06 Å) bonds per nm², for the two new faces together.", "The slab's atoms weren't shaken in DFT, so any distortion that orders the orbitals at the face may have been missed. In our tests with a U on six faces whose ions have a choice of orbitals, shaking lowered two surface energies, by 12 and 23%.", "The slab is bare and stoichiometric. A learned potential (PET-OMat) chose its cut and starting positions, from which r²SCAN relaxed it, with its middle held. A reconstruction may have been missed.", "The remaining notes are on the crystal's structure and ground state.", "r²SCAN binds trivalent Yb too weakly, by about 0.6 eV for each Yb atom beyond its usual error, and divalent YbCl₂ by 0.4, in our tests against measurement. It also puts Yb's filled 4f levels too high, which narrows the gap of a compound of divalent Yb or closes it.", "Beside the open 4f shell of trivalent Ce, Eu or Yb, the gap in r²SCAN usually opens at the 4f levels, and was 4 to 8 times too narrow in our tests on five oxides.", "With spin–orbit coupling a gap in r²SCAN is usually too narrow, so it needn't be nearer the real one than the gap without.", "r²SCAN can choose the wrong magnetic order, or give one to a crystal that really has none."], "caution": "Some of these results are doubtful; see the notes after them.", "structure": {"cell": {"a": 3.435, "c": 18.54}, "sites": [["Ag", "3a", 0, 0, 0], ["Yb", "3b", 0, 0, 0.5], ["O", "6c", 0, 0, 0.1111]], "relaxed_in": "r²SCAN", "starting_structure": "a calculated one from the Materials Project", "slab": {"atoms": 128, "thickness_A": 18.6, "surface_cell": {"a": 6.87, "b": 15.85, "gamma": 90.0}}}, "values": {"surface_energy_J_per_m2": 1.03, "ionisation_energy_eV": 4.71, "electron_affinity_eV": 4.08, "gap_at_face_eV": 0.49, "filled_surface_states_above_valence_top_eV": 0.14, "tensile_surface_stress_averaged_over_directions_N_per_m": 0.6, "outer_atoms_move_out_from_slab_middle_A": {"Ag": -0.87}, "moment_within_spheres_of_topmost_atoms_μB": {"Yb": 0.87}, "their_moment_within_spheres_in_the_crystal_μB": {"Yb": 0.9}}, "ground_state": {"method": "r²SCAN", "program": "dft", "energy_above_hull_meV_per_atom": 0, "magnetic_order": "antiferromagnetic", "kind_of_order_is_decided_in_this_method": false}, "notes_on_the_results": {"notes": ["Relaxing moves Ag atoms by up to 1.0 Å, so the values are of a face that has rearranged, and may no longer end as it was cut.", "A calculation of the band edges in HSE06 failed.", "The values leave out spin–orbit coupling, which takes the crystal's gap from 0.63 to 0.44 eV, and can move both band edges.", "The remaining notes are on the crystal's structure and ground state.", "The magnetic order is undecided, since the lowest states are too close to rank with confidence.", "The gap depends on the order: in r²SCAN and on the same k-points, another state, with a net moment of 1.0 μB per formula unit, has a gap that is 0.16 eV narrower."]}, "run_times": {"this_property": ["The learned potential PET-OMat, first guess at the structure, which DFT may not use (8 atoms): 8 s on 4 vCPUs (AMD EPYC).", "The learned potential PET-OMat, screening and relaxations of candidate slabs, 3 runs (at most 96 atoms): from 45 s (1 face) to 4.4 min (12 faces) on 16 vCPUs (AMD EPYC), summing to 7.9 min.", "r²SCAN relaxation in a fixed cell, 9 runs (spin-polarised, cell with vacuum): from 41 s (16 atoms, 28 k-points, 5 steps) to 7.5 min (80 atoms, 8 k-points, 5 steps) on 16 vCPUs, summing to 27 min.", "r²SCAN single point, 14 runs (spin-polarised): from 36 s (16 atoms, 45 k-points, cell with vacuum) to 15 min (64 atoms, 64 k-points, cell with vacuum) on 16 vCPUs, summing to 41 min.", "r²SCAN single point, 2 runs (spin-polarised): 43 s (16 atoms, 15 k-points, cell with vacuum) and 75 s (8 atoms, 324 k-points) on 4 vCPUs (Intel Xeon).", "r²SCAN single point with band energies, 3 runs (spin-polarised, cell with vacuum): from 63 s (32 atoms, 45 k-points, bands at 37 k-points) to 6.4 min (128 atoms, 10 k-points, bands at 17 k-points) on 16 vCPUs, summing to 9.6 min.", "r²SCAN single point with band energies, 2 runs (8 atoms, bands at 1 k-point, spin-polarised): 7 s (64 k-points) and 11 s (169 k-points) on 4 vCPUs (Intel Xeon).", "HSE06 single point with band energies (8 atoms, 64 k-points, bands at 7 k-points, spin-polarised): 2.0 min on 16 vCPUs (AMD EPYC).", "HSE06 single point, with its SCF unconverged, 4 runs (spin-polarised, cell with vacuum): from 3.6 min (16 atoms, 15 k-points) to 51 min (40 atoms, 12 k-points) on 16 vCPUs, summing to 1.7 h.", "HSE06 single point, with its SCF unconverged, 2 runs (80 atoms, 6 k-points, spin-polarised, cell with vacuum): 82 min to 1.8 h each on 32 vCPUs (Intel Xeon).", "HSE06 single point, 2 runs (spin-polarised, cell with vacuum): 29 min (16 atoms, 15 k-points) and 2.6 h (32 atoms, 10 k-points) on 16 vCPUs (Intel Xeon).", "Together these used 201 vCPU-hours.", "These runs were for 4 cuts of its faces together."]}}